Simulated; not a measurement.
{"formula": "Nd6Si4S17", "space_group": "P-1", "property": "effective masses", "method": {"name": "r²SCAN without spin–orbit coupling or phonons, as the bare bands' conductivity masses, averaged over each edge's carriers at 300 K", "program": "Our DFT code and BoltzTraP2 26.3.1"}, "notes": ["A carrier's mass is the harmonic mean over directions.", "The distance to the next band is the least at one k-point, among the states within 0.1 eV of the edge.", "Real 4f levels, which are left out, can lie within the gap, and then take the place of a band edge.", "Coordinates of k are in the reciprocal axes of the conventional cell.", "The remaining notes are on the crystal's structure and ground state.", "Nd is calculated as trivalent, with its 4f electrons held in the core, so their moment and levels are left out. Its PAW file is pslibrary's, regenerated with an added f projector that was set by agreement with VASP.", "The gap in r²SCAN is usually too narrow, but the 4f levels that are left out, above all Pr's and Tb's, can really lie inside a wide gap, and make the real one narrower still."], "caution": "Some of these results are doubtful; see the notes after them.", "values": {"electron_mass_mₑ": 4.4, "electron_masses_by_direction_mₑ": {"at 14° from the normal to the ab plane": 3.1, "at 23° from [1−10]": 4.4, "at 17° from [110]": 7.8}, "electron_density_of_states_mass_mₑ": 5.4, "effective_density_of_conduction_states_at_300_K_per_cm3": 3.1e+20, "conduction_bottom_at": "near k = (0.2, −0.22, 0)", "distance_to_the_next_conduction_band_eV": 0.0, "hole_mass_mₑ": 7.1, "hole_masses_by_direction_mₑ": {"at 15° from a": 3.8, "at 15° from [11−1]": 11, "at 21° from b": 16}, "hole_density_of_states_mass_mₑ": 6.6, "effective_density_of_valence_states_at_300_K_per_cm3": 4.3e+20, "valence_top_at": "near k = (−0.06, 0.3, 0.46)", "distance_to_the_next_valence_band_eV": 0.0}, "structure": {"cell": {"a": 8.988, "b": 9.967, "c": 14.271, "alpha": 82, "beta": 87.27, "gamma": 89.18}, "sites": [["Nd", "2i", 0.0153, 0.2665, 0.4635], ["Nd", "2i", 0.0861, 0.5799, 0.1657], ["Nd", "2i", 0.1054, 0.8848, 0.8154], ["Nd", "2i", 0.3348, 0.9108, 0.3424], ["Nd", "2i", 0.366, 0.5624, 0.6766], ["Nd", "2i", 0.4486, 0.2381, 0.0018], ["Si", "2i", 0.232, 0.9388, 0.0992], ["Si", "2i", 0.2497, 0.0006, 0.5837], ["Si", "2i", 0.2497, 0.5597, 0.9229], ["Si", "2i", 0.278, 0.5565, 0.3931], ["S", "2i", 0.011, 0.8737, 0.1152], ["S", "2i", 0.0158, 0.9942, 0.6219], ["S", "2i", 0.0409, 0.6491, 0.9518], ["S", "2i", 0.0643, 0.6431, 0.72], ["S", "2i", 0.1102, 0.7007, 0.3439], ["S", "2i", 0.1851, 0.4794, 0.5303], ["S", "2i", 0.2494, 0.1144, 0.1682], ["S", "2i", 0.2553, 0.3838, 0.852], ["S", "2i", 0.2986, 0.8078, 0.5417], ["S", "2i", 0.3093, 0.4132, 0.2995], ["S", "2i", 0.3053, 0.1339, 0.4606], ["S", "2i", 0.3204, 0.9824, 0.9569], ["S", "2i", 0.3406, 0.5007, 0.0565], ["S", "2i", 0.3541, 0.032, 0.7069], ["S", "2i", 0.3693, 0.7826, 0.1661], ["S", "2i", 0.3806, 0.7121, 0.8386], ["S", "2i", 0.484, 0.653, 0.3985]], "relaxed_in": "r²SCAN", "starting_structure": "a calculated one from the Materials Project"}, "ground_state": {"method": "r²SCAN", "program": "our DFT code", "energy_above_hull_meV_per_atom": 9, "magnetic_order_without_4f_moments": "none"}, "notes_on_the_results": {"on_the_method": {"known_error": "We have no test on bands as narrow as its electrons' and holes', whose masses depend strongly on the functional, and whose real carriers often hop as small polarons."}}, "run_times": {"this_property": ["Our DFT code, r²SCAN single point with band energies, 6 runs (54 atoms, 8 k-points): from 14 s (bands at 2 k-points) to 3.5 min (bands at 320 k-points) on 16 vCPUs, summing to 12 min.", "BoltzTraP2, band interpolation and Boltzmann transport (54 atoms, 19 bands, 509 irreducible k-points): 8 s on 4 vCPUs (AMD EPYC).", "Together these used 3.1 vCPU-hours."]}}